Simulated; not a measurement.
{"film": "amorphous In–Ga–Zn oxide (In:Ga:Zn = 1:4:1)", "defect": "one H in an oxygen vacancy", "method": "Plane-wave PAW DFT in VASP 6.6.1, with the potentials In_d, Ga_d_GW, Zn, O and H, at 450 eV, in a periodic amorphous cell of about 72 metal atoms, made self-consistent at the one k-point (¼, ¼, ¼). Each run begins with a rough one in PBEsol, which in a charged cell gives a BRMIX warning, as it starts from neutral atoms. Every run is a single point at a structure that r²SCAN relaxed in our DFT code, in a cell that a learned potential had quenched. A defect's structure is a minimum from a search about one site. It needn't be the lowest there, nor its charge the stable one. The cell has one defect for about 100 O, and a uniform background cancels any charge. Its O are matched to the perfect film's by the least movement, which also names any vacant site, and a distance from the defect is from the nearest of that site and its H. r²SCAN and LAK are meta-GGAs, and HSE06 is a screened hybrid. A quadrupole coupling, as NMR sees it, is C_Q = eQV_zz/h, where V_zz is the largest principal value in size of the electric field gradient at the nucleus, with the atoms at rest and no spin. η is that tensor's asymmetry, from 0 to 1, and near 1 the sign of C_Q means little. Q is 2.85783 for ²H, −25.58 for ¹⁷O, 772 for ¹¹⁵In, 107 for ⁷¹Ga and 122 for ⁶⁷Zn, in mb (Pyykkö, Mol. Phys. 116, 1328, 2018), the last good to 8%. The cores are frozen, so their polarisation is left out. The atoms described are any H, any hydroxyl's O, the nearest metal to any H on metal and, where electrons are trapped, the nearby metal or pair of metals whose spheres gain most s electrons in r²SCAN. Beside an H, those must also match the metals that hold the electrons in our DFT code. If that leaves no O or no metal, the most changed one is added, which is that within 4 Å whose 1s level the defect moves most, up or down. In, Ga and Zn count as bonded to O within 2.65, 2.35 and 2.5 Å, and to H within 2.45, 2.2 and 2.25, and H to O within 1.3.", "film's_making": "The film is modelled by 8 cubic, periodic and stoichiometric cells of 174 atoms, with no surface and no hydrogen of their own. A learned potential cooled each from a melt, at 10 K/ps from 1,900 to 700 K, at no pressure. r²SCAN relaxed the cells to zero pressure, though a cube keeps a shear stress of about 1 GPa, and aged them: it put a vacancy (neutral, and +2) or a proton at each O, or a hydride beside each metal atom, relaxed, undid that and relaxed again, and kept any form that was over 0.04 eV lower with no O–O or metal–metal bond. A wider search can still find lower ones. A sputtered or ALD film isn't made so, and its structure may differ.", "known_errors": "Against PySCF's r²SCAN with all electrons in 11 small molecules, the gradients at In, Ga and Zn were on average 10 to 12% too small with the usual potentials, and 2 to 4% with semicore ones, which free the next s and p shells. With either they were about 4% too small at O, and 3% too large at H. In four cells of amorphous InGaZnO₄, semicore potentials raised In's by 10%, Ga's by 9% and Zn's by 4%. No value here is corrected for that. In five defects' cells with the usual potentials, a cutoff of 600 eV or four k-points moved an element's in r²SCAN by under 1% on average. No larger cell was tried, and no second code has repeated a film.", "lab_check": "Against seven measured couplings of Zn, Ga and O in crystalline oxides and hydroxides, r²SCAN's median miss was 20%, which misses our bar of 15%, LAK's 20% and HSE06's 18%. r²SCAN's were 20 to 26% too small at three Ga, 43% at the one Zn, and up to 17% too large at three O. With semicore potentials, which we tried afterwards, its median miss was 18%. We found none at In or H, or in a film.", "series": "Quadrupole couplings: single H atoms in oxygen vacancies in amorphous In–Ga–Zn oxide (In:Ga:Zn = 1:4:1)", "cell": {"name": "cell 1, site 95", "atoms_with_no_defect": "In12 Ga48 Zn12 O102", "side_Å": 12.91, "film's_density_g/cm³": 5.53}, "charge": "−1", "hydrogen_is": "H on metal", "metals_about_the_vacant_site_in_the_perfect_film": "Ga3", "atoms_within_4_Å_of_the_defect_or_described_below,_by_their_numbers_in_this_cell,_xyz_in_Å": "the vacant site: 0.18 0.60 -0.93; H 173: 0.00 0.00 0.00; Ga 50: 0.77 0.67 -2.29; Ga 18: 1.41 -0.44 0.49; Ga 44: -0.78 1.89 -0.84; O 152: 2.31 -0.04 -1.11; Ga 37: -0.45 -2.05 -1.03; O 167: 0.15 -1.15 -2.52; O 166: -0.65 2.08 1.11; O 154: -1.84 -1.65 0.09; O 122: 0.43 -0.92 2.26; O 102: 1.09 -2.41 0.08; O 89: -2.54 1.32 -0.98; O 149: 2.08 2.58 0.16; In 9: -1.63 -1.41 2.20; O 150: 2.14 2.15 -2.89; O 136: 0.16 0.99 -4.17; O 88: 2.78 -0.11 1.74; O 111: -0.85 3.80 -0.98; Ga 27: 1.01 2.80 1.57; Ga 29: 2.43 3.28 -1.45; Ga 28: 1.05 -2.99 1.96; Ga 12: 1.71 0.08 3.33; Ga 53: 3.57 -1.15 -1.78; Ga 15: -1.59 0.44 -4.41; O 119: 1.29 1.92 3.19; Zn 64: -3.73 1.19 0.51", "about_this_form": ["A wider search in r²SCAN has since found a lower form at this site and charge.", "Its H is bonded as at charge +1, and metals nearby trap the two further electrons. Except in Ga-rich films with no In, such forms nearly always lie over their site's form at +1 in HSE06, even with the Fermi level at the conduction edge."], "nuclei": [{"nucleus": "²H of atom 173", "is": "an H on metal", "neighbours_(and_how_many_O_each_metal_has)": "Ga at 1.56 Å (4 O); nearest O at 2.45 and 2.48 Å", "C_Q_MHz": {"r²SCAN": 0.073, "LAK": 0.076, "HSE06": 0.074}, "η": {"r²SCAN": 0.11, "LAK": 0.12, "HSE06": 0.12}}, {"nucleus": "¹⁷O of atom 149", "is": "the most changed O within 4 Å", "neighbours_(and_how_many_O_each_metal_has)": "Ga at 1.78 Å (4 O), Ga at 1.79 Å (4 O)", "from_the_defect_Å": 2.95, "in_the_perfect_film": "Ga at 1.84 Å (4 O), Ga at 1.88 Å (4 O), Ga at 2.04 Å (5 O)", "moved_from_there_Å": 0.34, "in_the_perfect_film_in_r²SCAN": {"C_Q_MHz": 6.45, "η": 0.71}, "C_Q_MHz": {"r²SCAN": -6.81, "LAK": -6.53, "HSE06": -7.01}, "η": {"r²SCAN": 0.23, "LAK": 0.24, "HSE06": 0.23}}, {"nucleus": "⁷¹Ga of atom 18", "is": "the nearest metal to an H on metal", "neighbours": "O at 1.87, 1.88, 2.03 and 2.08 Å; H at 1.56 Å; nearest metal Ga at 2.90 Å", "from_the_defect_Å": 1.56, "in_the_perfect_film": "O at 1.84, 1.94, 1.96, 1.98 and 2.04 Å; nearest metal Ga at 2.88 Å", "moved_from_there_Å": 0.77, "in_the_perfect_film_in_r²SCAN": {"C_Q_MHz": 24.0, "η": 0.48}, "C_Q_MHz": {"r²SCAN": 36.5, "LAK": 36.7, "HSE06": 37.2}, "η": {"r²SCAN": 0.65, "LAK": 0.66, "HSE06": 0.66}}, {"nucleus": "⁷¹Ga of atom 50", "is": "a metal with a share of the trapped electrons", "neighbours": "O at 1.94, 2.01, 2.06 and 2.10 Å; nearest metal Ga at 2.44 Å", "from_the_defect_Å": 1.48, "in_the_perfect_film": "O at 1.91, 1.93, 1.94, 1.98, 2.08 and 2.16 Å; nearest metal Ga at 2.89 Å", "moved_from_there_Å": 0.68, "s_electrons_gained_in_r²SCAN": 0.13, "in_the_perfect_film_in_r²SCAN": {"C_Q_MHz": -9.3, "η": 0.53}, "C_Q_MHz": {"r²SCAN": -15.4, "LAK": -17.0, "HSE06": -16.3}, "η": {"r²SCAN": 0.08, "LAK": 0.06, "HSE06": 0.08}}, {"nucleus": "⁷¹Ga of atom 44", "is": "a metal with a share of the trapped electrons", "neighbours": "O at 1.86, 1.91 and 1.97 Å; nearest metal Ga at 2.44 Å", "from_the_defect_Å": 1.61, "in_the_perfect_film": "O at 1.80, 1.81, 1.85 and 1.90 Å; nearest metal Zn at 3.09 Å", "moved_from_there_Å": 0.37, "s_electrons_gained_in_r²SCAN": 0.1, "in_the_perfect_film_in_r²SCAN": {"C_Q_MHz": 22.6, "η": 0.17}, "C_Q_MHz": {"r²SCAN": -27.6, "LAK": -29.3, "HSE06": -28.6}, "η": {"r²SCAN": 0.77, "LAK": 0.74, "HSE06": 0.76}}], "other_atoms_within_4_Å": {"columns": "the atom (and its neighbours), its distance from the defect in Å, C_Q in MHz in the perfect film in r²SCAN, the same here in r²SCAN, LAK and HSE06, and η here in r²SCAN", "rows": ["O 152 (Ga3) 2.23 4.33 5.19 4.89 5.35 0.70", "Ga 37 (4 O) 2.34 -20.3 -20.2 -20.4 -21.0 0.51", "O 167 (Ga2Zn) 2.36 4.93 4.95 4.66 5.13 0.46", "O 166 (Ga3) 2.45 5.24 5.57 5.25 5.71 0.23", "O 154 (InGaZn) 2.48 5.19 4.90 4.53 5.08 0.42", "O 122 (InGa3, was InGa2) 2.48 4.22 3.25 3.11 3.36 0.68", "O 102 (Ga4, was Ga3) 2.64 4.60 2.42 2.30 2.51 0.57", "O 89 (InGaZn) 2.82 4.00 4.31 4.03 4.47 0.48", "In 9 (5 O) 3.08 -243 292 289 311 0.35", "O 150 (Ga3) 3.17 -4.54 4.34 4.10 4.48 0.98", "O 136 (Ga3) 3.26 6.16 5.37 5.05 5.56 0.50", "O 88 (Ga3, was InGa3) 3.28 2.24 3.28 3.06 3.40 0.47", "O 111 (InGaZn2) 3.36 -3.11 -1.98 -1.84 -2.06 0.73", "Ga 27 (4 O) 3.37 8.3 -17.6 -17.7 -18.5 0.35", "Ga 29 (4 O) 3.54 13.7 16.9 16.9 17.6 0.61", "Ga 28 (5 O, was 4 O) 3.73 18.5 -19.7 -19.9 -20.4 0.88", "Ga 12 (5 O) 3.74 14.4 16.2 16.2 16.6 0.46", "Ga 53 (4 O) 3.90 16.4 22.8 23.2 23.6 0.42", "Ga 15 (4 O) 3.90 -15.6 17.1 17.0 17.6 0.84", "O 119 (Ga4) 3.94 4.34 4.37 4.20 4.45 0.59", "Zn 64 (4 O) 3.95 26.3 24.8 25.4 25.3 0.65"]}, "run_times": ["r²SCAN ground state, with core levels and field gradients, in VASP, 2 runs (174 atoms): 453 to 560 s each on 16 vCPUs (AMD EPYC, Intel Xeon).", "LAK ground state, with core levels and field gradients, in VASP (174 atoms): 800 s on 16 vCPUs (AMD EPYC).", "HSE06 ground state, with core levels and field gradients, in VASP (174 atoms): 2,882 s on 16 vCPUs (AMD EPYC)."]}